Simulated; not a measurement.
{"formula": "Y2Pt4CuSb3", "space_group": "P-4m2", "property": "Mössbauer parameters", "of": {"nucleus": "121Sb"}, "method": {"name": "r²SCAN", "program": "dft", "known_error": "In our tests its isomer shifts missed 16 measured ones by 0.5 mm/s on average, and its quadrupole couplings missed 83 measured ones of various elements, three of them Sb's, by 10% in the median."}, "notes": ["The parameters are for atoms at rest. Velocities are for the γ ray of 37.13 keV. The coupling is eQVzz, for the ground level's tabulated quadrupole moment Q of −543 mb (Stone, IAEA, INDC(NDS)-0833, 2021). A site's number counts its element's sites in the structure's order.", "The isomer shift is against InSb, from the density at the nucleus by a straight line that is fitted to the measured shifts of 16 sites. In our tests that line put InSb itself at +0.47 mm/s, and not at zero. How well it ranks similar crystals hasn't been tested.", "Spin–orbit coupling is left out, which can move the gradients at and beside Pt and Sb. In our tests it moved some heavy elements' by next to nothing, and Bi's in Bi₂Se₃ by over half."], "values": {"sites": {"Sb1": {"isomer_shift_mm_per_s": 2.35, "quadrupole_coupling_mm_per_s": -0.67, "Vzz_1e21_V_per_m2": 1.53, "asymmetry": 0, "Vzz_axis": "along c"}, "Sb2": {"isomer_shift_mm_per_s": 2.8, "quadrupole_coupling_mm_per_s": -0.97, "Vzz_1e21_V_per_m2": 2.22, "asymmetry": 0.69, "Vzz_axis": "at right angles to c"}}, "mean_isomer_shift_mm_per_s": 2.65}, "structure": {"cell": {"a": 4.414, "c": 10.628}, "sites": [["Y", "2g", 0, 0.5, 0.2496], ["Pt", "1a", 0, 0, 0], ["Pt", "1b", 0.5, 0.5, 0], ["Pt", "2g", 0, 0.5, 0.6262], ["Cu", "1c", 0.5, 0.5, 0.5], ["Sb", "1d", 0, 0, 0.5], ["Sb", "2g", 0, 0.5, 0.8633]], "relaxed_in": "r²SCAN", "starting_structure": "a guess, made by putting other elements into a known structure and scaling its cell"}, "ground_state": {"method": "r²SCAN", "program": "dft", "energy_above_hull_meV_per_atom": 182, "magnetic_order": "none"}, "notes_on_the_results": {"notes": ["By Löwdin's projections, Sb1's valence shell holds 1.56 s and 3.68 p electrons, of which the p orbital along the axis of Vzz holds 1.19 electrons, and the two across it 1.24 each on average; Sb2's valence shell holds 1.52 s and 3.59 p electrons, of which the p orbital along the axis of Vzz holds 1.20 electrons, and the two across it 1.19 each on average. These counts move charge from anions to cations, so they compare only between sites with like neighbours, and to about 0.03 electron. In our tests an imbalance of under 0.2 electron followed the gradient poorly. In a few test crystals an s electron was worth about −19 mm/s of shift, and a p electron +1."]}, "run_times": {"this_property": ["r²SCAN single point with electric field gradients, 2 runs (10 atoms): 18 s (968 k-points) and 32 s (1,960 k-points) on 16 vCPUs (AMD EPYC).", "r²SCAN single point (10 atoms, 432 k-points): 51 s on 4 vCPUs (AMD EPYC).", "Together these used 17 vCPU-minutes."]}}